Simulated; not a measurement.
{"step": "cyclo[CH(O)CHCHCH2CHCH]* → cyclo[CH(O)CHCHCHCHCH]* + H*", "face": "Rh(100)", "about": "Part of a network of reactions for the thermal atomic layer deposition of Rh on itself. The slab was cut from the crystal at rev-vdW-DF2's lattice (a = 3.811 Å), and is 7.6 Å thick, with its lowest 60% of atoms held. In rev-vdW-DF2 its surface energy is 14% above that of the lowest face that was tried, (111). In rev-vdW-DF2's tests of this slab with Cl, CO and an adatom, a finer k-mesh than the energies' moved an energy of adsorption by up to 0.01 eV (0.6%), a wider cell (where the site was the same) by 0.007 eV (0.4%), and more held layers by 0.02 eV (1.1%), where the percentages are of those energies' mean size.", "method": "Plane-wave PAW DFT in our DFT code. rev-vdW-DF2 made the structures and vibrations, from starts that learned potentials proposed, and r²SCAN+rVV10, optB88-vdW and RPBE are single points on those structures. optB88-vdW is close kin to rev-vdW-DF2, so their agreement shows little, and RPBE has no dispersion, so it binds large fragments too weakly. A star marks what is adsorbed. Each fragment is alone in its cell on a clean face, where a film that grows is crowded and rough. Energies are electronic, with no zero-point energy unless they say so. The slab is Rh80, with its lowest 48 atoms held, in a cell of 1.16 nm² by 25 Å, with a dipole correction. Its k-mesh is 2×2 shifted for structures and 3×3 for energies, which are extrapolated from a Gaussian smearing of 0.2 eV. Each energy had a search for lower electronic states. rev-vdW-DF2's also tested for a magnet, and the other methods have spin only where it found one. Wavenumbers are with the slab held still, so by the reduced mass the stretch of a bond to one of its atoms is too low, by up to about half where that atom is much the lighter. Reactants and products are each at their lowest found, and apart, from runs that aren't among those timed here. Atoms count as bonded within 1.22 times the sum of their covalent radii plus 0.1 Å, and hollows of different stacking aren't told apart.", "search": "The learned potential PET-MAD began 18 scans and 40 guesses with the bonds half made, and refined the lowest, which it also tried at 24 other places. Another learned potential climbed from 32 copies of the lowest tops. DFT tried 2 of the lowest paths, and a lower one may exist. Moves between sites and conformers are taken to be faster than the step. One calculator jumped between all these structures, which is the likely cause of any warning on its trajectory's energy.", "known_errors": ["Against 15 barriers of small molecules on Ru, Rh, Ir and NiAl, derived from measurements (three are those of functionals that match molecular beams, one of them RPBE), the mean absolute error was 0.41 eV (46% of the mean size) in rev-vdW-DF2, 0.50 (55%) in r²SCAN+rVV10, 0.35 (39%) in optB88-vdW and 0.16 (18%) in RPBE. On average rev-vdW-DF2 put the 7 from the gas 0.56 eV (77%) too low, the 5 splittings on the surface 0.29 eV (31%) too low and the 3 recombinations 0.28 eV (22%) too high. In rev-vdW-DF2, 29 differences between them of over 0.2 eV (0.87 on average) were 58% off, and 86% had the right sign. So rev-vdW-DF2 missed our pass mark (0.2 eV and 25%, with differences under 50% off and 85% right in sign). RPBE met it. Trends between faces are barely tested. No measured case had a halogen, a precursor or a large ligand, or was on Mo or a silicide.", "A random 162 steps were searched again on PET-MAD alone, about three times as hard and from another seed. In rev-vdW-DF2 its top was over 0.1 eV lower (about 14% of a typical barrier) in 24, and that much higher in 11. Only 10 of the lower ones were converged saddles that lead to the products, and those were at most 0.5 eV lower.", "As a test of the program alone, VASP made r²SCAN+rVV10 single points on the same structures for 1099 steps of smaller fragments without spin. Its barriers differed from our DFT code's by a mean 0.004 eV (0.6% of their mean size), and by at most 0.03."], "outcome": "The top is a saddle that was converged on DFT's forces, with a negative curvature along its mode. DFT relaxations from its two sides gave the structures before and after it. Those could stop at 0.05 eV/Å, so either may be a shelf and no true minimum.", "top_above_the_reactants_eV": {"rev-vdW-DF2": 0.5, "r²SCAN+rVV10": 0.5, "optB88-vdW": 0.56, "RPBE": 0.64, "range": "0.14 eV, 25% of their mean size (0.06 eV without RPBE)"}, "reaction_energy_eV": {"rev-vdW-DF2": -0.42, "r²SCAN+rVV10": -0.51, "optB88-vdW": -0.34, "RPBE": -0.22, "range": "0.29 eV, 78% of their mean size (0.17 eV without RPBE)", "signs": "agree"}, "rates": {"about": "By transition-state theory, at kT/h over the highest in free energy of the top and the two sides, with no tunnelling, diffusion or count of equivalent paths. Where two fragments meet, a constant is per site, and is to be multiplied by both coverages. The adsorbate's atoms vibrate harmonically on a rigid slab, with imaginary modes and those under 50 cm⁻¹ raised to that, which understates the entropy of what is loosely bound.", "°C": [200, 300, 400], "forward": {"rev-vdW-DF2_zero_point_change_to_the_top_eV": -0.17, "rev-vdW-DF2_prefactor_over_the_top_at_300_°C_per_s": "1.1e+13", "log10_rate_constant_per_s": {"rev-vdW-DF2": [9.5, 10.2, 10.7], "r²SCAN+rVV10": [9.5, 10.2, 10.7], "optB88-vdW": [8.8, 9.6, 10.2], "RPBE": [8.0, 8.9, 9.6], "range": [1.5, 1.3, 1.1], "range_without_RPBE": [0.7, 0.6, 0.5]}}, "backward": {"rev-vdW-DF2_zero_point_change_to_the_top_eV": 0.01, "rev-vdW-DF2_prefactor_over_the_top_at_300_°C_per_s": "2.9e+12", "log10_rate_constant_per_s": {"rev-vdW-DF2": [2.5, 4.3, 5.5], "r²SCAN+rVV10": [1.6, 3.5, 4.9], "optB88-vdW": [2.8, 4.5, 5.7], "RPBE": [3.3, 4.9, 6.0], "range": [1.7, 1.4, 1.1], "range_without_RPBE": [1.2, 1.0, 0.8]}}}, "in_rev-vdW-DF2": {"apart": {"cyclo[CH(O)CHCHCH2CHCH]*": "O to 2 Rh; C to 1 Rh (×4)", "H*": "H to 2 Rh", "cyclo[CH(O)CHCHCHCHCH]*": "O to 2 Rh; C to 1 Rh (×2); C to 2 Rh (×3)"}, "along_the_path": {"before": {"eV_against_the_top_on_the_structures_mesh": -0.47, "parting_C8–H10_Å": 1.11, "bonded": "O to 2 Rh; C to 1 Rh (×4)"}, "top": {"eV_against_the_top_on_the_structures_mesh": 0.0, "parting_C8–H10_Å": 1.62, "bonded": "O to 2 Rh; C to 1 Rh (×4); H to 2 Rh"}, "after": {"eV_against_the_top_on_the_structures_mesh": -0.94, "parting_C8–H10_Å": 3.43, "bonded": "O to 2 Rh; C to 1 Rh (×4); H to 2 Rh; C to 2 Rh"}}, "at_the_top": {"bonds_to_the_slab_Å": {"O1–Rh(s)": [2.1, 2.1], "C4–Rh(s)": [2.12], "C6–Rh(s)": [2.23], "H10–Rh(s)": [1.81, 1.81], "C11–Rh(s)": [2.23], "C13–Rh(s)": [2.12]}, "own_bonds_Å": {"O1–C2": 1.45, "C2–C4": 1.51, "C4–C6": 1.44, "C6–C8": 1.45, "C8–C11": 1.45, "C2–C13": 1.51, "C11–C13": 1.44}, "bader_charge_e": -0.6, "bader_charges_e": {"O1": -0.92, "C2": 0.49, "C4": -0.09, "C6": -0.08, "C8": -0.02, "C11": -0.08, "C13": -0.09}, "work_function_eV": {"clean": 5.37, "with_it": 4.46}, "d_band_centre_of_the_bonded_atoms_when_clean_eV": -1.69, "largest_move_of_a_slab_atom_Å": 0.16, "wavenumbers_cm-1": "798i 92 93 179 258 323 336 398 422 458 483 530 538 643 707 783 816 826 855 905 913 919 938 983 997 1069 1124 1131 1222 1233 1272 1294 1350 1356 1367 1417 2826 3027 3028 3032 3056 3059", "structure_Å": "O1 0.00 0.00 1.63; C2 0.00 -1.21 2.42; H3 0.00 -0.86 3.48; C4 -1.25 -2.01 2.16; H5 -2.18 -1.52 2.49; C6 -1.24 -3.44 2.21; H7 -2.16 -3.96 2.51; C8 0.00 -4.19 2.34; H9 0.00 -5.05 3.01; H10 0.00 -5.32 1.19; C11 1.25 -3.44 2.21; H12 2.16 -3.96 2.51; C13 1.26 -2.01 2.16; H14 2.18 -1.52 2.49; Rh(s) -1.40 0.07 0.07; Rh(s) 1.40 0.07 0.07; Rh(s) -1.40 -2.63 0.15; Rh(s) -1.38 -5.37 0.02; Rh(s) 1.38 -5.37 0.02; Rh(s) 1.40 -2.63 0.15"}}, "run_times": ["a search for a fragment's poses with the learned potential PET-MAD (94 atoms): 977 s on 16 vCPUs (Intel Xeon).", "a search for a step's saddles with the learned potential PET-MAD (94 atoms): 902 s on 16 vCPUs (AMD EPYC).", "rev-vdW-DF2 search for a saddle and its ends in our DFT code, with the learned potential PET-MAD choosing the steps (94 atoms): 1,228 s on 16 vCPUs (AMD EPYC).", "rev-vdW-DF2 relaxation of a slab in our DFT code (80 atoms): 67 s on 16 vCPUs (Intel Xeon).", "rev-vdW-DF2 single point on a slab in our DFT code, with a search for lower electronic states, 3 runs (80 to 94 atoms): 36 to 601 s each on 16 vCPUs (AMD EPYC, Intel Xeon).", "r²SCAN+rVV10 single point on a slab in our DFT code, with a search for lower electronic states, 2 runs (80 to 94 atoms): 157 to 304 s each on 16 vCPUs (AMD EPYC, Intel Xeon).", "optB88-vdW single point on a slab in our DFT code, with a search for lower electronic states, 2 runs (80 to 94 atoms): 71 to 129 s each on 16 vCPUs (AMD EPYC, Intel Xeon).", "RPBE single point on a slab in our DFT code, with a search for lower electronic states, 2 runs (80 to 94 atoms): 60 to 153 s each on 16 vCPUs (AMD EPYC, Intel Xeon).", "searches for saddles and their ends with a learned potential, and not DFT (94 atoms): 25 s on one shared H100.", "rev-vdW-DF2 force constants of an adsorbate by finite differences in our DFT code, 3 runs (94 atoms): 463 to 1,918 s each on 16 vCPUs (AMD EPYC, Intel Xeon)."]}